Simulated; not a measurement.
{"formula": "Na4ErY3Se8", "space_group": "R-3m", "property": "refractive index and optical absorption", "method": {"name": "r²SCAN+rVV10 by independent particles, moved to HSE06's gap, without excitons, local fields, phonons or spin–orbit coupling", "program": "our DFT code", "known_error": "We have no test with 4f electrons held in the core, and in our tests on 54 other crystals with direct gaps over 1.2 eV, it missed the refractive index measured below the gap by 3% on average."}, "notes": ["The 4f electrons of Er are held in the core, so every transition from or to them is missing, and the real crystal can absorb light below these onsets.", "The onsets share the error of HSE06's gap. In our tests on six semiconductors with 4f electrons in the core, HSE06's gap was narrower than the measured one, mostly an edge of absorption, by 0.35 eV on average and by up to 0.6.", "The remaining notes are on the crystal's structure and ground state.", "Er is calculated as trivalent, with its 4f electrons held in the core, so their moment and levels are left out. Its PAW file is pslibrary's, regenerated with an added f projector that was set by agreement with VASP.", "The gap in r²SCAN+rVV10 is usually too narrow, but the 4f levels that are left out, above all Pr's and Tb's, can really lie inside a wide gap, and make the real one narrower still."], "structure": {"cell": {"a": 8.202, "c": 20.602}, "sites": [["Na", "3a", 0, 0, 0], ["Na", "9e", 0.5, 0, 0], ["Er", "3b", 0, 0, 0.5], ["Y", "9d", 0.5, 0, 0.5], ["Se", "6c", 0, 0, 0.2445], ["Se", "18h", 0.1654, 0.8346, 0.5774]], "relaxed_in": "r²SCAN+rVV10", "starting_structure": "a calculated one from the Alexandria database"}, "values": {"refractive_index_at_long_wavelengths": 2.35, "electronic_permittivity": 5.54, "refractive_index_at_589_nm": 2.51, "refractive_index_at_589_nm_by_polarisation": {"across c": 2.56, "along c": 2.39}, "birefringence_at_long_wavelengths": 0.122, "birefringence_at_589_nm": 0.165, "abbe_number": null, "onset_of_direct_absorption_at_1_per_μm_eV": 3.63, "onset_above_band_gap_eV": 0.97, "onset_of_direct_absorption_at_10_per_μm_eV": 3.7, "direct_absorption_at_589_nm_per_μm": 0, "efficiency_of_an_ideal_solar_cell_0.5_μm_thick_by_direct_absorption_percent": 0.6}, "ground_state": {"method": "r²SCAN+rVV10", "program": "our DFT code", "energy_above_hull_meV_per_atom": 0, "magnetic_order_without_4f_moments": "none"}, "notes_on_the_results": {"notes": ["Every transition is moved up by 0.46 eV, which makes the least direct gap 2.66 eV, as in HSE06. That is also its band gap. The calculated cell is nearly 4 copies of a smaller one, whose bands it folds together, so the least direct gap here may be an indirect gap of that smaller cell.", "The transition across r²SCAN+rVV10's least direct gap, at Γ in this cell's folded zone, is forbidden or nearly so: its Kane energy 2|p|²/m is under 0.01 eV. The first transition at that point whose mean Kane energy is 1 eV or more lies 0.99 eV higher.", "Direct absorption that is under 1 per μm, but can still matter in a thick piece, begins at the least direct gap of 2.66 eV.", "The polarisations' onsets lie close together: their spread, from where one reaches 1 per μm to where all do, is 0.04 eV.", "Up to 10 eV, the mean ε₂, smoothed by 0.1 eV, has peaks of 12 at 4.0 eV and 9.6 at 6.5 eV.", "The mean index rises by 0.1318 from 656 to 486 nm, for an Abbe number of 11.4, which doesn't count, since the crystal absorbs at or near those wavelengths.", "Sunlight (AM1.5G) offers 4.4 mA/cm² above the band gap of 2.66 eV, of which a film 500 nm thick on a mirror, with no reflection at its front, absorbs 0.3. With only the radiative loss of a perfect absorber with that gap, a film's efficiency would be 0.6%."]}, "run_times": {"this_property": ["Our DFT code, HSE06 single point with band energies (16 atoms, 3×3×3 k-mesh, bands at 2 k-points): 87 s on 16 vCPUs (Intel Xeon).", "Our DFT code, r²SCAN+rVV10 single point with independent-particle optics (16 atoms, 50 k-points, 197 bands, k·p interpolation between the k-points): 3.1 min on 4 vCPUs (Intel Xeon).", "Our DFT code, r²SCAN+rVV10 single point with independent-particle optics (16 atoms, 50 k-points, 1 k-point for the optics, 49 empty bands): 59 s on 4 vCPUs (Intel Xeon).", "Together these used 40 vCPU-minutes."]}}